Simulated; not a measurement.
{"formula": "LiInTe2", "space_group": "I-42d", "property": "the band gap in LAK, TASK, mTASK or HLE17, semilocal stand-ins for a hybrid", "method": {"name": "a meta-GGA made for gaps, starting from the crystal as relaxed in r²SCAN+rVV10", "program": "VASP 6.6.1", "settings": {"functional": "HLE17"}, "run_in": "HLE17", "in_general": "Each meta-GGA is self-consistent on the ground state's structure and magnetic order, without spin–orbit coupling. Against measured gaps, our mean signed errors for s–p semiconductors and for insulators over 4.5 eV were: TASK +0.1 and −0.5 eV, mTASK +0.4 and +0.5, LAK −0.2 and −2.4, HLE17 −0.3 and −1.7, and r²SCAN −0.6 and −2.5. All were low for oxides with empty d shells, and TASK averaged −0.7 in oxides and fluorides. VASP gives the levels, and our own scripts find the band edges. Any check in GPAW calls Libxc through a wrapper of our own for LAK and HLE17, and makes some of its PAW files afresh.", "caveats": ["HLE17's authors scaled its exchange and correlation empirically, partly to match semiconductors' measured band gaps, and this crystal may have been among those used."]}, "structure": {"cell": {"a": 6.441, "c": 12.598}, "sites": [["Li", "4a", 0, 0, 0], ["In", "4b", 0, 0, 0.5], ["Te", "8d", 0.2422, 0.25, 0.125]], "relaxed_in": "r²SCAN+rVV10", "starting_structure": "a calculated one from the Materials Project"}, "values": {"band_gap_in_HLE17_in_eV": 1.88, "excess_of_the_least_direct_gap_over_the_band_gap_in_HLE17_in_eV": 0}, "notes_on_the_results": {"notes": ["Band gap in HLE17, by VASP, on the structure that r²SCAN+rVV10 gave: 1.88 eV, direct, at Γ.", "Band gap in r²SCAN+rVV10 itself, by our DFT code in the ground state: 1.93 eV, direct, at Γ."]}, "run_times": {"this_calculation": ["VASP, HLE17 ground state and band-edge search (8 atoms, 32 k-points): 2.0 min on 16 vCPUs (AMD EPYC)."]}}